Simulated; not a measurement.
{"formula": "CrV2S6", "space_group": "P2/c", "property": "effective masses", "method": {"name": "r²SCAN+rVV10 without spin–orbit coupling or phonons, as the bare bands' conductivity masses, averaged over each edge's carriers at 300 K", "program": "The DFT code and BoltzTraP2 26.3.1", "known_error": "We have no test on magnets, whose masses depend strongly on the functional."}, "notes": ["A carrier's mass is the harmonic mean over directions.", "The distance to the next band is the least at one k-point, among the states within 0.1 eV of the edge.", "The moments are held in their order, which a real crystal may have lost at 300 K. Another order, even of nearly the same energy, can halve or double a heavy mass.", "The remaining notes are on the crystal's structure and ground state.", "r²SCAN+rVV10 can choose the wrong magnetic order, or give one to a crystal that really has none."], "caution": "Some of these results are doubtful; see the notes after them.", "structure": {"cell": {"a": 7.074, "b": 3.262, "c": 15.059, "beta": 109.26}, "sites": [["Cr", "2e", 0, 0.2451, 0.25], ["V", "4g", 0.3294, 0.3303, 0.912], ["S", "4g", 0.0884, 0.2416, 0.4157], ["S", "4g", 0.2441, 0.2571, 0.7524], ["S", "4g", 0.4243, 0.2343, 0.0801]], "relaxed_in": "r²SCAN+rVV10", "starting_structure": "a calculated one from the Alexandria database"}, "values": {"electron_mass_mₑ": 1.6, "electron_masses_by_direction_mₑ": {"at 23° from the normal to the bc plane": 0.97, "along b": 1.9, "at 2° from [10−1]": 3.4}, "electron_mass_within_layers_mₑ": 1.3, "electron_density_of_states_mass_mₑ": 2.6, "effective_density_of_conduction_states_at_300_K_per_cm3": 1.1e+20, "distance_to_the_next_conduction_band_of_its_spin_eV": 0.0, "hole_mass_mₑ": 1.4, "hole_masses_by_direction_mₑ": {"at 22° from [101]": 0.6, "along b": 3.7, "at 19° from [10−1]": 3.9}, "hole_mass_within_layers_mₑ": 1.0, "hole_density_of_states_mass_mₑ": 1.8, "effective_density_of_valence_states_at_300_K_per_cm3": 5.9e+19, "distance_to_the_next_valence_band_of_its_spin_eV": 0.14}, "ground_state": {"method": "r²SCAN+rVV10", "program": "dft", "energy_above_hull_meV_per_atom": 61, "magnetic_order": "antiferromagnetic"}, "notes_on_the_results": {"notes": ["The gap of these bands, 0.16 eV, is well under HSE06's, 0.62, but HSE06 can overstate the gaps of such compounds, so either may be the nearer.", "The real crystal may be a metal, without these band edges.", "The magnetic cell is twice as large as the crystal's primitive cell. That folds the bands, so the next band can be the same one, brought from another wavevector.", "The remaining notes are on the crystal's structure and ground state.", "The crystal's relaxation began in space group C2/m with 9 atoms in the primitive cell, and didn't keep that symmetry.", "The pattern of the opposed spins is in doubt, since the order that was lowest in rougher runs seems to lack a change of structure by which the ground state gained.", "Against the structure on which the magnetic orders were first compared, the lowest one's relaxation strains the crystal by up to 1.7% and shifts atoms by up to 0.27 Å.", "Calculated moments can open a gap as narrow as this crystal's in one that is really a metal, as r²SCAN's do in TaSe₂, though a real gap may also be wider."]}, "run_times": {"this_property": ["r²SCAN+rVV10 single point with band energies, 9 runs (36 atoms, 192 k-points, spin-polarised): from 51 s (bands at 1 k-point) to 3.0 min (bands at 243 k-points) on 16 vCPUs (AMD EPYC), summing to 20 min.", "BoltzTraP2, band interpolation and Boltzmann transport (36 atoms, 24 bands, 528 irreducible k-points): 46 s on 4 vCPUs (AMD EPYC).", "Together these used 5.5 vCPU-hours."]}}